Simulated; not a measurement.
{"formula": "Co2NbSn", "space_group": "Fm-3m", "property": "magnetic moments under pressure", "method": {"name": "r²SCAN, from cells of slightly less and more volume with the shape and atoms relaxed, at 0 K", "program": "dft", "known_error": "In our tests of r²SCAN on three strongly magnetic metals, the net moment's fall with pressure was within 12% of the measured one in two of them, but three times too small in YFe₂, and in 29 crystals whose d ln m/d ln V was 1 or more, another meta-GGA found no magnetic order in half, and typically differed by a factor of two in the rest."}, "notes": ["The values leave out spin–orbit coupling.", "The remaining notes are on the crystal's structure and ground state.", "r²SCAN puts the magnetic metals Cr, Fe and Co too low in energy beside many of their compounds, so one that has been made can seem unstable, most of all where that element is among its competing phases.", "r²SCAN can give a metal moments that are too large, or that the real one lacks, and can choose the wrong order."], "structure": {"cell": {"a": 6.161}, "sites": [["Co", "8c", 0.25, 0.25, 0.25], ["Nb", "4a", 0, 0, 0], ["Sn", "4b", 0.5, 0.5, 0.5]], "relaxed_in": "r²SCAN", "starting_structure": "a measured one from the Crystallography Open Database"}, "values": {"log_moment_slope_with_log_volume": 0.3, "hydrostatic_bulk_modulus_GPa": 187}, "ground_state": {"method": "r²SCAN", "program": "dft", "energy_above_hull_meV_per_atom": 95, "magnetic_order": "ferromagnetic"}, "notes_on_the_results": {"notes": ["With 2% less and more volume (steps of 0.02 in ln V), and the shape and atoms relaxed, in the same magnetic order, the pressure changes by +3.91 and −3.56 GPa, which is a bulk modulus of 187 GPa.", "The integral of the spin density's size, which is 0.82 μB per atom, changes by −0.58% when squeezed and by +0.63% when stretched, so d ln m/d ln V is 0.30. The net moment changes by −0.001 and 0.000 μB per formula unit."]}, "run_times": {"this_property": ["r²SCAN relaxation in a fixed cell, 3 runs (4 atoms, 15×15×15 k-mesh, spin-polarised, 1 step): 6 s each on 16 vCPUs (AMD EPYC), summing to 18 s."]}}